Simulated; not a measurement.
{"formula": "C10H12N2OS2", "space_group": "P-1", "property": "spin–orbit splittings at the band edges", "method": {"name": "r²SCAN with spin–orbit coupling", "program": "dft", "known_error": "In our tests on 11 semiconductors with no atom heavier than tellurium, r²SCAN's split-off energies were typically 5% under the measured ones (in Carrier and Wei, arXiv:cond-mat/0403409), while its gaps are usually too narrow, and its spin splittings have had only one test against measurement (Sakano et al., arXiv:1205.3005)."}, "notes": ["The bands, and so the gap, were made self-consistent with spin–orbit coupling, with no atom moved.", "The crystal has an inversion, which with time reversal keeps every level twofold, so no band's spins are split.", "Coordinates of k are in the reciprocal axes of the conventional cell.", "The remaining notes are on the crystal's structure and ground state.", "In a crystal of molecules, the gap in r²SCAN+rVV10 was typically 35 to 45% narrower than by G₀W₀ in our tests."], "structure": {"cell": {"a": 4.543, "b": 11.183, "c": 11.675, "alpha": 66.56, "beta": 86.38, "gamma": 91.37}, "sites": [["C", "2i", 0.0237, 0.3038, 0.1055], ["C", "2i", 0.0728, 0.1535, 0.3179], ["C", "2i", 0.0899, 0.3445, 0.5712], ["C", "2i", 0.1271, 0.7795, 0.64], ["C", "2i", 0.1552, 0.1952, 0.1893], ["C", "2i", 0.1756, 0.627, 0.8533], ["C", "2i", 0.1751, 0.1298, 0.7844], ["C", "2i", 0.2474, 0.6673, 0.725], ["C", "2i", 0.3708, 0.1316, 0.14], ["C", "2i", 0.459, 0.5148, 0.2419], ["H", "2i", 0.0781, 0.3339, 0.0058], ["H", "2i", 0.1466, 0.6778, 0.4053], ["H", "2i", 0.137, 0.3855, 0.47], ["H", "2i", 0.1711, 0.0687, 0.384], ["H", "2i", 0.1703, 0.4122, 0.6097], ["H", "2i", 0.1917, 0.8109, 0.541], ["H", "2i", 0.2359, 0.9674, 0.9419], ["H", "2i", 0.2729, 0.5433, 0.9207], ["H", "2i", 0.3219, 0.4972, 0.1759], ["H", "2i", 0.3238, 0.5518, 0.2995], ["H", "2i", 0.3611, 0.4126, 0.8084], ["H", "2i", 0.4206, 0.1732, 0.0382], ["O", "2i", 0.4283, 0.6036, 0.6745], ["N", "2i", 0.3017, 0.0182, 0.8481], ["N", "2i", 0.4985, 0.0302, 0.2113], ["S", "2i", 0.0637, 0.8065, 0.143], ["S", "2i", 0.2872, 0.1974, 0.6247]], "relaxed_in": "r²SCAN+rVV10", "starting_structure": "a measured one from the Crystallography Open Database"}, "values": {"r²SCAN_gap_without_the_coupling_eV": 2.43, "r²SCAN_gap_with_the_coupling_eV": 2.43, "valence_top_at": "zone-boundary point k = (0.5, 0.5, 0.5)", "conduction_bottom_at": "zone-boundary point k = (0, 0, 0.5)", "valence_spin_splitting_meV": 0, "valence_spin_splitting_coefficient_α_eV_Å": 0, "conduction_spin_splitting_meV": 0, "conduction_spin_splitting_coefficient_α_eV_Å": 0}, "ground_state": {"method": "r²SCAN+rVV10", "program": "dft", "energy_above_hull_meV_per_atom": 236, "magnetic_order": "none"}, "notes_on_the_results": {"notes": ["Without the coupling, neither edge is a threefold level that lies clear of the other bands, so no split-off energy is given.", "The remaining notes are on the crystal's structure and ground state.", "Its volume ends 7% smaller than in the measured structure from which it began. The calculation leaves out thermal and zero-point expansion."]}, "run_times": {"this_property": ["r²SCAN single point, 2 runs (54 atoms): 8 s (20 k-points) and 23 s (72 k-points) on 16 vCPUs.", "r²SCAN single point with band energies, 2 runs (54 atoms, 20 k-points): 20 s (bands at 51 k-points) and 23 s (bands at 108 k-points) on 16 vCPUs (AMD EPYC).", "r²SCAN+SOC single point with band energies (54 atoms, 20 k-points, with a search for the band edges over many further k-points): 29 s on 16 vCPUs (AMD EPYC).", "Together these used 27 vCPU-minutes."]}}